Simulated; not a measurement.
{"formula": "Co5Ir", "space_group": "C2/m", "property": "magnetocrystalline anisotropy and orbital moments", "method": {"name": "r²SCAN with spin–orbit coupling, in the projected form, by second variation, summed by tetrahedra, without the spins' canting", "program": "dft", "known_error": "On 20 ferromagnetic metals in our tests, given their measured structures and orders, it had the measured easy direction for 16 and the anisotropy constant within a factor of two for 10, but another order can reverse its sign. r²SCAN has no unique form for spins that can tilt. On 60 random magnets with small cells, in the DFT code but with smearing, older PAW data and coarser k-meshes, the spin–orbit part in its multicollinear form, which we trust less, differed from the projected form's by a median of 21%, and had the other sign for 6."}, "notes": ["The anisotropy field is 2K/M, the magnetic hardness is √(K/μ₀M²), and the bound on the energy product is for a coercivity as large as that field.", "With so heavy an element, second variation can be a third off a self-consistent result.", "The anisotropy is for 0 K, and includes the dipolar energy. We haven't tested the orbital moments against measurements.", "An element's sites are numbered as they come in the structure.", "The remaining notes are on the crystal's structure and ground state.", "The magnetic orders were compared without spin–orbit coupling, which is strong on Ir, and can change which is lowest.", "r²SCAN can give a metal moments that are too large, or that the real one lacks, and can choose the wrong order."], "values": {"anisotropy_constant_MJ_per_m3": 1.74, "anisotropy_energy_meV_per_magnetic_atom": 0.15, "easy_axis": "[1 0 −0.93]", "hard_axis": "[0.49 0 1]", "direction_is_clear_of_the_k_point_error": true, "anisotropy_field_T": 2.5, "magnetic_hardness_parameter": 0.84, "bound_on_the_energy_product_kJ_per_m3": 613, "spin_magnetisation_T": 1.76, "orbital_moments_μB": {"spins along [1 0 −0.93]": {"Co1": 0.079, "Co2": 0.084, "Co3": 0.085, "Ir": 0.14}, "spins along b": {"Co1": 0.086, "Co2": 0.079, "Co3": 0.09, "Ir": 0.137}}}, "structure": {"cell": {"a": 8.022, "b": 3.597, "c": 5.095, "beta": 108.16}, "sites": [["Co", "2a", 0, 0, 0], ["Co", "4i", 0.3308, 0, 0.159], ["Co", "4i", 0.3339, 0, 0.6748], ["Ir", "2c", 0, 0, 0.5]], "relaxed_in": "r²SCAN", "starting_structure": "a calculated one from the Alexandria database"}, "ground_state": {"method": "r²SCAN", "program": "dft", "energy_above_hull_meV_per_atom": null, "magnetic_order": "ferromagnetic"}, "notes_on_the_results": {"notes": ["Spin–orbit coupling is added to the collinear state by second variation. In r²SCAN the spin moments within atomic spheres are Co1 2.04, Co2 2.02, Co3 2.05, Ir 0.86 μB. The magnetic atoms are taken to be those of Co1, Co2 and Co3.", "The easiest direction is [1 0 −0.93]. Spins along b cost 0.152 meV per magnetic atom more, and along [0.49 0 1], the hardest, 0.269. The barrier between the first two is K = 1.74 MJ/m³, to within about 0.09 from the k-points and how they are summed.", "In meV per magnetic atom, the energy along b less that along [1 0 −0.93] is made of +0.141 from spin–orbit coupling in second variation with smearing, +0.011 from removing the smearing and −0.001 from the dipolar fields between the atoms (without a sample's shape). Half the change in each element's spin–orbit energy is Co +0.023, Ir +0.104. That splits what two elements cause together equally between them, and would add up to the first part if second order were exact.", "Orbital moments are means over a site's atoms, projected on orthogonalised (Löwdin) atomic orbitals, in second variation, and positive where parallel to the atom's spin.", "The dipolar part is summed over the spin density of the run without spin–orbit coupling. It leaves out each atom's field on itself, taking an atom to be all the points that lie nearest to it.", "In its projected form, r²SCAN sees the spin density only along the direction that is being tested, so a tilt of the spins away from that direction has no exchange field. Symmetry lets the spins cant when they lie along some of these directions. The projected form leaves out the energy of that canting, which can exceed the whole anisotropy, and reverse its sign.", "The finest k-mesh has 15,552 points. The directions' energies are summed on it by tetrahedra, which have no smearing but converge more slowly with the k-mesh. The density, the spin and orbital moments and the elements' shares have a Gaussian smearing of 0.1 eV. The PAW data and the cutoff, of 627 eV, are the defaults of the DFT code.", "The remaining notes are on the crystal's structure and ground state.", "The energy above the hull isn't given."]}, "run_times": {"this_property": ["r²SCAN single point (6 atoms, 576 k-points, spin-polarised): 44 s on 4 vCPUs (Intel Xeon).", "NumPy and SciPy, dipolar sum over the spin density: 4 s on 4 vCPUs (Intel Xeon).", "r²SCAN single point with force-theorem magnetic anisotropy, continued from the converged state, 2 runs (6 atoms, 576 k-points, spin-polarised): 7.0 min (4,608-point k-mesh for the non-self-consistent bands) and 17 min (15,552-point k-mesh for the non-self-consistent bands) on 4 vCPUs (Intel Xeon).", "Together these used 1.7 vCPU-hours."]}}